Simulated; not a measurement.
{"formula": "BaLaBS4", "space_group": "P2_1/m", "property": "elastic stiffness", "method": {"name": "r²SCAN, from the stresses under strains of about 1% with the atoms relaxed, at 0 K", "program": "dft", "known_error": "In our tests of r²SCAN on semiconductors and insulators without moments, the bulk modulus was typically 6% from the measured one (167 crystals), and the shear modulus 4%, mostly too high (57)."}, "notes": ["The constants are the independent ones, in Voigt's notation, with x along a and y in the plane of a and b.", "The first three moduli are a polycrystal's, as Hill's means of Reuss's and Voigt's bounds, and they give the sound speeds and the Debye temperature. The hydrostatic bulk modulus is a single crystal's, in the limit of zero pressure. The minimum conductivity is Cahill's estimate of what vibrations alone would carry in the same solid fully disordered, at high temperature, and isn't the crystal's.", "An elastically stable crystal can still have unstable vibrations.", "The remaining notes are on the crystal's structure and ground state.", "The gap in r²SCAN is typically 20 to 30% too narrow, by our tests."], "structure": {"cell": {"a": 6.136, "b": 6.484, "c": 8.634, "beta": 108.96}, "sites": [["Ba", "2e", 0.2011, 0.25, 0.4206], ["La", "2e", 0.281, 0.25, 0.9552], ["B", "2e", 0.6961, 0.25, 0.7986], ["S", "2e", 0.8564, 0.25, 0.0383], ["S", "2e", 0.8943, 0.25, 0.6622], ["S", "4f", 0.4991, 0.509, 0.2482]], "relaxed_in": "r²SCAN", "starting_structure": "a calculated one from the Alexandria database"}, "values": {"bulk_modulus_GPa": 46.0, "shear_modulus_GPa": 23.1, "young_modulus_GPa": 59.3, "poisson_ratio": 0.28, "elastically_stable": true, "elastic_constants_GPa": {"C11": 75.1, "C12": 25.3, "C13": 33.7, "C22": 88.3, "C23": 30.9, "C33": 93.8, "C44": 30.5, "C55": 25.5, "C66": 16.3, "C15": -22.5, "C25": 0.6, "C35": -1.2, "C46": -3.8}, "density_g_per_cm3": 4.24, "hydrostatic_bulk_modulus_GPa": 43.4, "bulk_modulus_bounds_GPa": [43.4, 48.6], "shear_modulus_bounds_GPa": [20.5, 25.6], "universal_anisotropy_index": 1.4, "bulk_over_shear_modulus": 1.99, "young_moduli_along_x_y_z_GPa": [41.0, 72.9, 71.2], "linear_compressibilities_along_x_y_z_per_TPa": [12.8, 6.12, 4.21], "longitudinal_sound_speed_km_per_s": 4.25, "transverse_sound_speed_km_per_s": 2.33, "mean_sound_speed_km_per_s": 2.6, "debye_temperature_K": 271, "minimum_lattice_thermal_conductivity_W_per_m_K": 0.61}, "ground_state": {"method": "r²SCAN", "program": "dft", "energy_above_hull_meV_per_atom": 0, "magnetic_order": "none"}, "run_times": {"this_property": ["r²SCAN relaxation in a fixed cell for the elastic constants, 9 runs (14 atoms, 60 k-points): from 15 s to 24 s (both of those: 5 steps) on 16 vCPUs (AMD EPYC), summing to 2.8 min."]}}